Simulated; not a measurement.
{"title": "A matched pair for the selective deposition of Ru: Ru(EtCp)₂, with SiMe₂(tBu)(NMe₂) as the inhibitor, on TiN(100) and on Si₃N₄", "precursor": "Ru(EtCp)₂ [bis(ethylcyclopentadienyl)ruthenium]", "inhibitor": "SiMe₂(tBu)(NMe₂) [(tert-butyl)(dimethylamino)dimethylsilane]", "series": ["Selective deposition: Ru(EtCp)₂ [bis(ethylcyclopentadienyl)ruthenium], after each inhibitor, on two surfaces. The first is bare TiN(100), and the second is amorphous Si₃N₄ with 4.3 NH₂ and 4.3 NH per nm²"], "method": "Plane-wave PAW DFT, on periodic slabs. Learned potentials quenched any glass and proposed the poses and paths, and r²SCAN+rVV10 refined the lowest, so it gives the structures, bond lengths and charges. The other functionals' energies are single points on those structures, with hybrids only where the slab has a gap. A lower pose or path may exist, and only a few sorts of first reaction were searched.", "known_errors": "Such calculations failed our test of whether they predict a measured selectivity. A kinetic rule, which we fixed beforehand, turned their energies into a call of growth on one surface, on the other, or with no selectivity. It was right for 22 of 50 published cases (44%), where always saying “no selectivity” is right for 25. Of the 25 selective cases it got 6 and had 3 backwards, and it called 9 of the other 25 selective. Where all the functionals agreed it was right for 19 of 38. On 24 further cases it got 11, as does that same guess. This tests the slabs, the energies and that rule together, and says nothing of any one energy's accuracy. The simpler comparisons of rates that are given here weren't tested themselves, and neither they nor the methods' agreement should be read as a forecast of whether or where a film grows. Each surface is one small, ideal patch, which is taken to stay as it is. A rate is that of the most reactive site that was found, however scarce, so a face with few such sites can seem as reactive as one with many. Steps, grain boundaries, dirt, later reactions, the precursor's decomposition in the gas and the growth of nuclei are left out, so a ratio of first steps' rates isn't a film's selectivity. This method's transition states missed our check against measurements: r²SCAN+rVV10 put 18 of 19, mostly of small molecules on silicon and metals, lower against the gas than experiments do, and was off by 0.38 eV on average (76% of their mean size, or 3.7 decades in a rate at 250 °C), and rev-vdW-DF2 by 0.30 eV (59%). A second check judged r²SCAN+rVV10's mean errors by pass marks that we fixed beforehand. Its measurements are mostly of small molecules, and its desorptions mostly of weakly bound ones, near 200 K. The 55 free-energy barriers to desorption from metals were 22% off, mostly too high, which passes, but is no better than guessing one value for all (rev-vdW-DF2 was 30% off, mostly too low, and misses). Without Au and Ag r²SCAN+rVV10's error is 32%, which would miss. The 31 on bare oxides and graphite were 18% off, which passes (rev-vdW-DF2 was 29% off, and misses). The 20 prefactors of desorption were 1.5 decades off, mostly too high, which only just passes, but is no better than guessing one value for all. The 16 free-energy barriers to a first reaction on metals were 26% off, mostly too low, which misses (rev-vdW-DF2 was 26% off, mostly too low, and misses). The 14 free-energy barriers to a layer's decomposition on metals were 51% off, mostly too high, which misses, and is no better than guessing one value for all (rev-vdW-DF2 was 50% off, and misses). The worst was four times too high, in a perfect layer that left its fragments no free site, and 3 more layers gave no value. The 10 chances that a precursor reacts at a collision were 4.2 decades off, too high in 8, which misses, and is no better than guessing one value for all (rev-vdW-DF2 was 4.0 decades off, too high in 8, and misses). About half of those references are our estimates from the dose that saturates a face, whereas the calculation is for its best site. The 12 chances that H₂ or CH₄ reacts at a collision with a metal were 1.6 decades off, too high in 12, which passes (rev-vdW-DF2 was 1.0 decades off, too high in 10, and passes). The 43 full layers' densities were 27% off, which misses. On metals the outcome was right for 42 of 43 molecules that react on heating, and 18 of 27 that leave whole, which misses. Another 5 of its slowest cases hadn't ended. No rate was checked for a precursor of Mo, Ru or Hf, on a native oxide, or for any precursor on a layer. The Si₃N₄ slab isn't in its lowest form. The values here count from the slab as it was prepared, unless they say otherwise.", "definitions": "Energies are electronic ones, in eV, with no zero-point term. A binding energy, a top and a reaction energy count from the surface and the molecule apart, and are negative where they lie lower. A reaction's top is its highest saddle, or what stands in for one, and its products may lie higher still. Its barrier is that top above the whole molecule's bound state, as it's given. No barrier was searched between that state and the gas or a path's start, so the desorption barrier is taken as the binding's size. A reaction's values are those of the site where its path was followed, and its product may lie lower at another. A table of the fastest reaction's rates takes each method's own fastest at each temperature. A star marks what is bound to the surface, and ·H a molecule or ligand that has taken up a hydrogen.", "rates": {"about": "Rates are by transition-state theory, from each named method's energies on r²SCAN+rVV10's structures, with a value for each temperature. The spread is the range of the methods' logarithms. rev-vdW-DF2 and optB88-vdW are close kin, so their agreement shows little. Gases are ideal, with their translation, rigid rotation, symmetry number and spin. Calculated vibrations are r²SCAN+rVV10's harmonic ones, of the whole molecule and of the surface's light atoms that it engages. A small imaginary one counts as real, and any under 50 cm⁻¹ is raised to that. Estimated vibrations come from a rule of ours, which turns a gas's rigid motions into soft vibrations and is fitted to calculated ones, so their prefactors are only typical ones. On 919 calculated states, most of them outside that fit, it misses the free energy's thermal part by 12% on average (about 13-fold in a rate at 280 °C), and by far more with bulky ligands, so it's shifted to match a like calculated state where there is one. Every site is taken to cover 0.2 nm², to match the calculated one, to ignore its neighbours and to trap each molecule that strikes it while it's empty. Desorption follows from that by detailed balance. “At once” marks a constant over kT/h, about 10¹³ s⁻¹, where this theory fails and no spread is given. A reaction's rate is how fast an unreacted site is converted for good, if that were its only reaction. A product can fall back until its by-product leaves, or until a further step uses it up, which is assumed to take a second. Only the time that a site spends unreacted is counted, so a rate can exceed that step's. An H atom that splits off an arriving molecule on a metal is assumed not to return. The rate includes the wait for a molecule, so it can't exceed the collisions, and methods that all reach that limit may still differ on the barrier. Tunnelling, other conformers and a weakly bound molecule's free gliding are left out, so the spread isn't the whole error. These are single steps on an ideal face, and not rates of growth.", "celsius": [150, 250, 350], "pressures_Pa": {"precursor": 10, "inhibitor": 100}}, "surfaces": {"TiN(100)": {"is": "bare TiN(100)", "work_function_eV": {"r²SCAN+rVV10": 2.79}}, "Si₃N₄": {"is": "amorphous Si₃N₄ with 4.3 NH₂ and 4.3 NH per nm²", "note": "This is one patch of 1.2 nm² of one glass, whose sites differ from each other and from other patches'. Its top has tetrahedra that share an edge, which may be unusually reactive.", "slab's_band_edges_from_the_vacuum_eV": {"r²SCAN+rVV10": {"highest_filled": -4.53, "lowest_empty": -0.76}, "HSE06-D3(BJ)": {"highest_filled": -5.15, "lowest_empty": -0.75}}}}, "precursor_on_the_clean_surfaces": {"TiN(100)": {"cell": "1.16 nm², 104 atoms before the gas, 3×3 k-points and 510 eV", "doubts": ["Some of these results are doubtful; see the notes after them."], "whole_molecule": {"held_by": "no bond or hydrogen bond, going by distances", "shortest_distances_Å": {"its C to the face's Ti": 2.78}, "bader_charge_of_the_bound_molecule_e": -0.08, "binding_energy_eV": {"r²SCAN+rVV10": -1.09, "rev-vdW-DF2": -0.86, "optB88-vdW": -1.1, "spread": "0.24 eV (22%)"}, "vibrations": "calculated", "desorption": {"log10_prefactor_per_second_at_250_C": 17.9, "log10_rate_constant_per_second": {"r²SCAN+rVV10": [5.9, 8.2, 9.8], "rev-vdW-DF2": [8.6, 10.4, 11.6], "optB88-vdW": [5.8, 8.2, 9.7], "spread": [2.8, 2.2, 1.9]}}}, "fastest_reaction_by_r²SCAN+rVV10_at_250_C": {"equation": "Ru(EtCp)₂ → C₁₄H₁₇Ru* + H*, by C–H scission, on the face's metal atoms", "doubts": ["Some of these results are doubtful; see the notes after them."], "sort": "scission of one of its C–H bonds on the face's metal atoms", "lengths_at_its_top_Å": {"C–H, parting": 2.07}, "bader_charge_of_the_gas's_atoms_at_its_end_e": -1.14, "barrier_eV": {"r²SCAN+rVV10": 1.41, "rev-vdW-DF2": 1.35, "optB88-vdW": 1.31, "spread": "0.10 eV (7%)"}, "top_eV": {"r²SCAN+rVV10": 0.33, "rev-vdW-DF2": 0.49, "optB88-vdW": 0.21, "spread": "0.28 eV (85%)"}, "reaction_energy_eV": {"r²SCAN+rVV10": -0.68, "rev-vdW-DF2": -0.2, "optB88-vdW": -0.58, "spread": "0.48 eV (71%)"}, "vibrations": "calculated", "log10_prefactor_per_second_at_250_C": 13.2, "notes_on_the_results": {"doubts": ["By r²SCAN+rVV10 at 250 °C its H could return within a second, so its rate holds only if that H is carried off.", "On its path the molecule comes near its periodic image, so the values include that contact.", "Its reaction energy is that of a lower form of the product, to which no way was calculated."]}}, "log10_rate_of_the_fastest_reaction_per_site_per_second": {"r²SCAN+rVV10": [-3.4, -2.9, -2.6], "rev-vdW-DF2": [-5.3, -4.5, -3.9], "optB88-vdW": [-2.0, -1.8, -1.6], "spread": [3.3, 2.7, 2.3]}, "other_reactions": [{"equation": "Ru(EtCp)₂ → C₁₄H₁₇Ru* + H*, by C–H scission, with the H going to the face's N", "doubts": ["Some of these results are doubtful; see the notes after them."], "r²SCAN+rVV10": {"top_eV": -0.11, "reaction_energy_eV": -0.38}, "notes_on_the_results": {"doubts": ["At 250 °C its product mostly falls back.", "On its path the molecule comes near its periodic image, so the values include that contact."]}}, {"equation": "Ru(EtCp)₂ → Ru(EtCp)* + EtCp*", "r²SCAN+rVV10": {"top_eV": 1.11, "reaction_energy_eV": -1.98}}], "notes_on_the_results": {"doubts": ["The program warned of the electronic state or energy of the bound molecule (density in vacuum)."]}}, "Si₃N₄": {"cell": "1.16 nm², 105 atoms before the gas, 1×1 k-points and 510 eV", "doubts": ["Some of these results are doubtful; see the notes after them."], "whole_molecule": {"held_by": "no bond or hydrogen bond, going by distances", "shortest_distances_Å": {"its H to the face's Si": 2.65}, "bader_charge_of_the_bound_molecule_e": -0.01, "binding_energy_eV": {"r²SCAN+rVV10": -0.91, "rev-vdW-DF2": -0.8, "optB88-vdW": -1.08, "HSE06-D3(BJ)": -1.05, "ωB97M-V": -1.04, "spread": "0.28 eV (31%)"}, "vibrations": "calculated", "desorption": {"log10_prefactor_per_second_at_250_C": 17.6, "log10_rate_constant_per_second": {"r²SCAN+rVV10": [8.0, 9.8, 11.0], "rev-vdW-DF2": [9.3, 10.9, 12.0], "optB88-vdW": [6.0, 8.2, 9.7], "HSE06-D3(BJ)": [6.3, 8.5, 9.9], "ωB97M-V": [6.5, 8.6, 10.0], "spread": [3.3, 2.7, 2.3]}}}, "fastest_reaction_by_r²SCAN+rVV10_at_250_C": {"equation": "N–H* + Ru(EtCp)₂ → N–Ru(EtCp)* + EtCpH", "doubts": ["Some of these results are doubtful; see the notes after them."], "sort": "exchange of its EtCp with the face's N–H", "lengths_at_its_top_Å": {"N–H, parting": 1.43, "H–C, forming": 1.29, "Ru–N, forming": 2.11}, "barrier_eV": {"r²SCAN+rVV10": 2.53, "rev-vdW-DF2": 2.42, "optB88-vdW": 2.37, "HSE06-D3(BJ)": 2.73, "ωB97M-V": 3.03, "spread": "0.66 eV (26%)"}, "top_eV": {"r²SCAN+rVV10": 1.61, "rev-vdW-DF2": 1.62, "optB88-vdW": 1.29, "HSE06-D3(BJ)": 1.68, "ωB97M-V": 1.99, "spread": "0.70 eV (43%)"}, "reaction_energy_with_the_by_product_in_the_gas_eV": {"r²SCAN+rVV10": 1.74, "rev-vdW-DF2": 1.67, "optB88-vdW": 1.47, "HSE06-D3(BJ)": 1.69, "ωB97M-V": 1.82, "spread": "0.35 eV (20%)"}, "desorption_barrier_of_the_by_product_eV": {"r²SCAN+rVV10": 0.66, "rev-vdW-DF2": 0.56, "optB88-vdW": 0.74, "HSE06-D3(BJ)": 0.54, "ωB97M-V": 0.48, "spread": "0.26 eV (39%)"}, "vibrations": "calculated", "log10_prefactor_per_second_at_250_C": 12.3, "notes_on_the_results": {"doubts": ["A stretch of its way has no located saddle, and a higher one may lie there.", "A path with a saddle 0.18 eV lower was passed over, for its poorer product or its other stages."]}}, "log10_rate_of_the_fastest_reaction_per_site_per_second": {"r²SCAN+rVV10": [-20.0, -16.4, -14.0], "rev-vdW-DF2": [-20.1, -16.5, -14.1], "optB88-vdW": [-16.2, -13.4, -11.4], "HSE06-D3(BJ)": [-20.8, -17.1, -14.5], "ωB97M-V": [-24.4, -20.1, -17.0], "spread": [8.2, 6.7, 5.6]}, "notes_on_the_results": {"doubts": ["The bound molecule comes within 2.7 Å of its periodic image, so its energy includes that contact."]}}}, "inhibitor_on_the_clean_surfaces": {"Si₃N₄": {"cell": "1.16 nm², 105 atoms before the gas, 1×1 k-points and 510 eV", "whole_molecule": {"held_by": "1 hydrogen bond between its N and the face's H", "shortest_distances_Å": {"its N to the face's H": 2.18}, "bader_charge_of_the_bound_molecule_e": 0.01, "binding_energy_eV": {"r²SCAN+rVV10": -0.72, "rev-vdW-DF2": -0.63, "optB88-vdW": -0.86, "HSE06-D3(BJ)": -0.77, "ωB97M-V": -0.8, "spread": "0.23 eV (32%)"}, "vibrations": "calculated", "desorption": {"log10_prefactor_per_second_at_250_C": 18.4, "log10_rate_constant_per_second": {"r²SCAN+rVV10": [11.2, 12.6, "at once"], "rev-vdW-DF2": [12.3, "at once", "at once"], "optB88-vdW": [9.5, 11.2, 12.4], "HSE06-D3(BJ)": [10.6, 12.1, 13.1], "ωB97M-V": [10.2, 11.8, 12.9], "spread": [2.8, null, null]}}}, "fastest_reaction_by_r²SCAN+rVV10_at_250_C": {"equation": "N–H* + SiMe₂(tBu)(NMe₂) → N–SiMe₂(tBu)* + HNMe₂", "sort": "exchange of its NMe₂ with the face's N–H", "lengths_at_its_top_Å": {"N–H, parting": 1.63, "H–N, forming": 1.08, "Si–N, forming": 2.31}, "barrier_eV": {"r²SCAN+rVV10": 1.59, "rev-vdW-DF2": 1.53, "optB88-vdW": 1.57, "HSE06-D3(BJ)": 1.58, "ωB97M-V": 1.64, "spread": "0.11 eV (7%)"}, "top_eV": {"r²SCAN+rVV10": 0.87, "rev-vdW-DF2": 0.9, "optB88-vdW": 0.71, "HSE06-D3(BJ)": 0.8, "ωB97M-V": 0.84, "spread": "0.19 eV (22%)"}, "reaction_energy_with_the_by_product_in_the_gas_eV": {"r²SCAN+rVV10": -0.58, "rev-vdW-DF2": -0.49, "optB88-vdW": -0.63, "HSE06-D3(BJ)": -0.73, "ωB97M-V": -0.63, "spread": "0.24 eV (41%)"}, "desorption_barrier_of_the_by_product_eV": {"r²SCAN+rVV10": 0.35, "rev-vdW-DF2": 0.29, "optB88-vdW": 0.43, "HSE06-D3(BJ)": 0.37, "ωB97M-V": 0.4, "spread": "0.14 eV (40%)"}, "vibrations": "calculated", "log10_prefactor_per_second_at_250_C": 11.1}, "log10_rate_of_the_fastest_reaction_per_site_per_second": {"r²SCAN+rVV10": [-13.6, -11.4, -9.9], "rev-vdW-DF2": [-14.0, -11.7, -10.2], "optB88-vdW": [-11.7, -9.9, -8.7], "HSE06-D3(BJ)": [-12.8, -10.8, -9.5], "ωB97M-V": [-13.2, -11.1, -9.7], "spread": [2.3, 1.8, 1.5]}}}, "inhibitor_layers": {"TiN(100)": {"no_layer": "No layer was built, since by r²SCAN+rVV10 the whole molecule leaves within a second even at 100 °C, and no reaction that was found would leave a lasting product within an hour at 1 kPa and up to 400 °C."}, "Si₃N₄": {"no_layer": "No layer was built, since by r²SCAN+rVV10 the whole molecule leaves within a second even at 100 °C, and no reaction that was found would leave a lasting product within an hour at 1 kPa and up to 400 °C."}}, "comparison": {"about": "These are calculated steps on ideal slabs, and no forecast of whether or where a film grows, even where the methods agree. A rule that we built on such steps called 22 of 50 published cases of selective deposition rightly (44%), where always saying “no selectivity” gets 25. What follows comes from the same states as the rates above. The precursor's uptake is how often an empty site gains it for at least a second. Where the bound molecule stays that long, every collision is assumed to count, less any that a calculated saddle before that state turns back. Otherwise it's the collisions times the chance of its likeliest reaction that leaves its central atom there. It has a range where a product can fall back or carry that atom off, or where the whole molecule, if it ignored its neighbours, would fill most sites but leaves within a second, as the further step that uses that state up takes a second or no time. Where r²SCAN+rVV10 has a by-product leave within that second, its calculated exit is the further step, and gives no range. By our own criterion the inhibitor stays where a lone molecule takes the layer's form within 100 s at 100 Pa, and then can't return to the gas within a second. A form that loses an H to a metal, or an acidic one to a bare metallic nitride's N or a metal's adsorbed O (whose hop to the metal is assumed), stays instead unless it's over 0.2 eV uphill in free energy, with that H adsorbed or gone as H₂ at 0.1 Pa, and always where we lack the H's energy. The layer is then taken to be complete, unless heat removes one of its molecules, or takes one over the top of a scission on a metal (other than a β hydrogen's), within a second, which may only thin it, and the precursor then has no rate. Nor has it where a form that wouldn't last crosses such a top, or loses one of two fragments other than H, sooner than it returns to the gas. Otherwise, where no form stays the surface is taken to be clean, though a few molecules may still break there, and where only another form does, whose layer wasn't calculated, the precursor has no rate. A layer is full by our own cut-off on what a further molecule gains, and a missing molecule's site is as it was before the inhibitor came. Further bonds, cross-links and reactions of a molecule's leftover ligands are left out, and only a few sorts of loss were searched. A form that has given off a by-product is assumed not to return, though on a hydroxylated oxide it might, by taking a neighbouring OH's proton.", "the_inhibitor's_fate": {"TiN(100)": {"r²SCAN+rVV10": ["reacts too slowly to stay", "reacts too slowly to stay", "doesn't stay"], "rev-vdW-DF2": ["reacts too slowly to stay", "doesn't stay", "doesn't stay"], "optB88-vdW": ["reacts too slowly to stay", "reacts too slowly to stay", "doesn't stay"]}, "Si₃N₄": {"r²SCAN+rVV10": ["reacts too slowly to stay", "reacts too slowly to stay", "reacts too slowly to stay"], "rev-vdW-DF2": ["reacts too slowly to stay", "reacts too slowly to stay", "reacts too slowly to stay"], "optB88-vdW": ["reacts too slowly to stay", "reacts too slowly to stay", "reacts too slowly to stay"], "HSE06-D3(BJ)": ["reacts too slowly to stay", "reacts too slowly to stay", "reacts too slowly to stay"], "ωB97M-V": ["reacts too slowly to stay", "reacts too slowly to stay", "reacts too slowly to stay"]}}, "log10_of_the_precursor's_uptake_on_TiN(100)_over_that_on_Si₃N₄": {"without the inhibitor": {"r²SCAN+rVV10": ["16.6 to 21.8", "13.5 to 17.7", "11.4 to 15.0"], "rev-vdW-DF2": ["14.8 to 18.7", "12.1 to 15.2", "10.2 to 12.9"], "optB88-vdW": ["14.2 to 17.1", "11.6 to 13.9", "9.8 to 11.8"], "spread": [4.7, 3.8, 3.2]}}, "at_250_C": {"the inhibitor": "By r²SCAN+rVV10, on TiN(100) the inhibitor reacts too slowly to stay, and on Si₃N₄ it reacts too slowly to stay.", "without the inhibitor": "By r²SCAN+rVV10, on TiN(100) the precursor is taken up by reacting (Ru(EtCp)₂ → C₁₄H₁₇Ru* + H*, by C–H scission, on the face's metal atoms), at about 10^-3 s⁻¹, or at about 10^1 s⁻¹ if the product of another path (Ru(EtCp)₂ → C₁₄H₁₇Ru* + H*, by C–H scission, with the H going to the face's N), which can fall back, is used up at once. On TiN(100) that holds only if the H that it loses doesn't return. On Si₃N₄ the precursor is taken up by reacting (N–H* + Ru(EtCp)₂ → N–Ru(EtCp)* + EtCpH), at under 10^-10 s⁻¹. On Si₃N₄ part of that reaction's way has no calculated top, so the rate may be too high. On Si₃N₄ that reaction may have an easier way than the one that is given, so the rate may be too low. Its calculated uptake is at least tenfold faster on TiN(100) by all 3 methods."}}}